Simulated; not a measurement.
{"formula": "Na4RuH6", "space_group": "R-3c", "property": "lattice thermal conductivity", "of": {"temperature_K": 300}, "method": {"name": "the phonons' Boltzmann equation with three-phonon, four-phonon and isotope scattering, and wave-like tunnelling between branches, on forces from r²SCAN", "program": "The DFT code, and phono3py 4.13, with our own scripts for the force constants, the four-phonon rates and the isotopes' scattering", "known_error": "In our test of r²SCAN near 300 K on 44 crystals that are bonded in three dimensions, it lay typically 13% above single crystals' measured values and 50% above polycrystals', and one in ten was off by a factor of 2. None of those was a metal or a magnet, or held hydrogen. Our first tests had four-phonon rates from the quartic constants alone. With this record's method, on r²SCAN's or r²SCAN+rVV10's forces from the DFT code, 68 crystals' conductivities near 300 K lay a median of 12% above their measured values, and missed them by a factor of 1.3 on average. Most of those have no molecular ion."}, "notes": ["The crystal is taken as perfectly ordered, and any mixing of its elements on one kind of site, as in a solid solution, would usually lower the conductivity, and greatly if their masses differ widely.", "The conductivity is a mean over directions, for the perfect lattice as it is at 0 K, whether or not that survives to this temperature.", "The force constants were fitted to the forces in 64 randomly displaced supercells, with Born charges found by perturbation theory with r²SCAN.", "The strongest bonds set the cubic forces' share, which says little of a loosely held atom.", "The carriers' medians are weighted by the heat that each mode carries, and that of the free path needn't be the product of the other two. These medians follow whichever modes still carry the heat, so more scattering can raise them.", "Branches are counted from the lowest at each wavevector.", "The phonons' mesh has 375 wavevectors, and a listed mode's share of the heat is that of all its equivalent wavevectors together. The modes nearest Γ also stand for the longer waves that the mesh misses, so their shares, and those of the lowest frequencies, depend on the mesh. The four-phonon rates are sampled at random, so the lifetime and share of a mode that is scattered mostly that way can be far off.", "Tunnelling between branches is in the conductivity, and is left out of the shares of the heat and of the medians.", "Hydrogen's zero-point motion is large, and its effect on the force constants is left out. In our test, r²SCAN gave LiH 1.5 times its measured conductivity, and NaH 3 times a pressed pellet's.", "An element's sites are numbered in the order in which the structure lists them.", "Wavevectors q are in the reciprocal axes of the conventional cell.", "The remaining notes are on the crystal's structure and ground state.", "The gap in r²SCAN is typically 20 to 30% too narrow, by our tests."], "values": {"conductivity_W_per_m_K": 2.8, "conductivity_by_axis_W_per_m_K": {"a": 2.6, "b": 2.6, "c": 3.2}, "isotopically_pure_conductivity_W_per_m_K": 2.8, "conductivity_in_100_nm_grains_W_per_m_K": 2.3, "conductivity_by_axis_within_one_100_nm_grain_W_per_m_K": {"a": 2.1, "b": 2.1, "c": 2.7}, "frequency_below_which_heat_is_carried_in_100_nm_grains_cm-1": {"50%": 64, "90%": 164}, "percent_of_heat_by_the_lowest_three_branches_in_100_nm_grains": 69, "lattice_thermal_diffusivity_mm2_per_s": 1.4, "isochoric_heat_capacity_MJ_per_m3_K": 1.99, "heat_carriers": {"median_free_path_nm": 16, "median_speed_km_per_s": 2.6, "median_lifetime_ps": 5.7, "percent_of_heat_capacity_that_carries_half_the_heat": 1.4}, "frequency_below_which_heat_is_carried_cm-1": {"50%": 54, "90%": 144}, "percent_of_heat_by_frequency_cm-1": {"0 to 40": 22, "40 to 60": 30, "60 to 80": 20, "80 to 100": 7, "100 to 120": 5, "120 to 140": 4, "140 to 160": 3, "160 to 180": 2, "180 to 200": 3, "over 200": 3}, "percent_of_heat_by_branch": {"1": 24, "2": 28, "3": 24, "4": 2, "5": 1, "6": 2, "7 to 66": 20}, "modes_that_carry_the_most_heat": [{"branch": 3, "at": "q = (1/5, 0, 0)", "equivalent_wavevectors": 6, "frequency_cm-1": 40, "speed_km_per_s": 4.5, "lifetime_ps": 15, "percent_of_heat": 6.0}, {"branch": 2, "at": "q = (0, 1/5, 1/5)", "equivalent_wavevectors": 6, "frequency_cm-1": 34, "speed_km_per_s": 3.9, "lifetime_ps": 16, "percent_of_heat": 3.8}, {"branch": 2, "at": "q = (1/5, 0, 0)", "equivalent_wavevectors": 6, "frequency_cm-1": 26, "speed_km_per_s": 3.0, "lifetime_ps": 20, "percent_of_heat": 3.6}, {"branch": 3, "at": "q = (0, 0, 1/5)", "equivalent_wavevectors": 2, "frequency_cm-1": 32, "speed_km_per_s": 5.2, "lifetime_ps": 24, "percent_of_heat": 2.9}, {"branch": 2, "at": "q = (1/5, 0, 1/5)", "equivalent_wavevectors": 6, "frequency_cm-1": 35, "speed_km_per_s": 3.9, "lifetime_ps": 12, "percent_of_heat": 2.8}, {"branch": 1, "at": "q = (0, 1/5, 1/5)", "equivalent_wavevectors": 6, "frequency_cm-1": 26, "speed_km_per_s": 2.8, "lifetime_ps": 23, "percent_of_heat": 2.8}, {"branch": 3, "at": "q = (1/5, 0, 1/5)", "equivalent_wavevectors": 6, "frequency_cm-1": 41, "speed_km_per_s": 4.0, "lifetime_ps": 11, "percent_of_heat": 2.8}, {"branch": 1, "at": "q = (1/5, 1/5, 1/5)", "equivalent_wavevectors": 12, "frequency_cm-1": 42, "speed_km_per_s": 3.4, "lifetime_ps": 8.1, "percent_of_heat": 2.3}], "heat_capacity_weighted_anharmonic_linewidth_percent_of_frequency": 3.5, "that_linewidth_without_four_phonon_scattering_percent": 1.8, "cubic_forces_at_classical_thermal_displacements_percent_of_harmonic": 22, "four_phonon_percent_of_heat_carrying_phonons_scattering": 20, "tunnelling_percent_of_conductivity": 11}, "structure": {"cell": {"a": 9.044, "c": 11.267}, "sites": [["Na", "6a", 0, 0, 0.25], ["Na", "18e", 0.3803, 0, 0.25], ["Ru", "6b", 0, 0, 0], ["H", "36f", 0.0307, 0.1705, 0.4115]], "relaxed_in": "r²SCAN", "starting_structure": "a calculated one from the Materials Project"}, "ground_state": {"method": "r²SCAN", "program": "dft", "energy_above_hull_meV_per_atom": 0, "magnetic_order": "none"}, "notes_on_the_results": {"notes": ["The isotopes' scattering is by Tamura's formula, with each atom's density of modes from our own sum over 15,151 wavevectors, in place of phono3py's widths.", "The four-phonon rates are our own sum of the golden rule. Beside the quartic constants, their amplitude has the cubic ones in second order, which cancel much of the quartic term where stiff bonds swing. Here four-phonon scattering still gives much of the mean linewidth. Small errors in the fitted constants can spoil that cancellation, so the linewidth may be too high, and the conductivity too low.", "Resonances, which the three-phonon rates already count, are subtracted from the four-phonon ones, and a rate that then falls below zero is set to zero.", "The conductivity would be 25% higher without four-phonon scattering, and unchanged in the relaxation-time approximation.", "Our own correction for the longest sound waves, which phono3py's mesh samples poorly, gives 11% of the conductivity.", "The grains' walls are taken to scatter every phonon. The conductivity in grains includes 0.30 W/(m K) of tunnelling, which was calculated again with the walls' scattering added to the modes' widths. The values by axis within one grain include tunnelling.", "Tunnelling isn't calculated again for the mean values without four-phonon scattering and with one isotope of each element, but is held at 0.30 W/(m K).", "By the fitted force constants, the lowest optical mode at Γ is 81 cm⁻¹, with 98% of its kinetic energy on Na (57% on Na1 and 41% on Na2); and the lowest mode of the waves that double the cell, at q = (0, 1/2, 1), is 53 cm⁻¹, with 58% of its kinetic energy on Ru and 39% on Na (29% on Na2 and 10% on Na1). A mode can be low because its atoms are heavy, so these shares needn't show which atom is held most loosely.", "A separate calculation of its harmonic spectrum, by frozen waves, found no imaginary mode at its own wavevectors."]}, "run_times": {"this_property": ["Drawing of randomly displaced supercells: 3 s on 4 vCPUs (AMD EPYC).", "r²SCAN single point, 68 runs: from 6 s (88 atoms, 4 k-points) to 23 s (110 atoms, 12 k-points) on 16 vCPUs (AMD EPYC), summing to 14 min.", "r²SCAN DFPT permittivity and Born charges with their ground state (22 atoms, 54 k-points, further k-points of its own for the field's response): 13 s on 16 vCPUs (AMD EPYC).", "phono3py and our own script, phonon Boltzmann transport with three-phonon scattering and randomly sampled four-phonon processes, after a fit of force constants to given forces (22 atoms, 375 three-phonon q-points): 30 min on 16 vCPUs (AMD EPYC).", "Together these used 12 vCPU-hours."]}}